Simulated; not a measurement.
{"step": "IrCp(CO)2* → Ir(CO)2* + (Cp)*", "covered_by": "(Cp)*, 3 in the cell, or 1.6 a nm²", "abbreviations": {"Cp": "cyclopentadienyl, C5H5"}, "face": "Ir(211)", "about": "Part of a network of reactions for the thermal atomic layer deposition of Ir on itself. The slab was cut from the crystal at rev-vdW-DF2's lattice (a = 3.859 Å), and is 8.5 Å thick, with its lowest 50% of atoms held. It has (111) terraces three atoms wide, between (100) steps. In rev-vdW-DF2's tests of this slab with Cl, CO and an adatom, a finer k-mesh than the energies' moved an energy of adsorption by up to 0.008 eV (0.4%), a wider cell (where the site was the same) by 0.009 eV (0.5%), and more held layers by 0.02 eV (1.2%), where the percentages are of those energies' mean size.", "method": "Plane-wave PAW DFT in our DFT code. rev-vdW-DF2 made the structures and vibrations, from starts that learned potentials proposed, and r²SCAN+rVV10, optB88-vdW and RPBE are single points on those structures. optB88-vdW is close kin to rev-vdW-DF2, so their agreement shows little. RPBE has no dispersion, so it binds large fragments too weakly, to the slab and to each other. A star marks what is adsorbed. Energies are electronic, with no zero-point energy unless they say so. PET-MAD ran with D3 dispersion. The slab is Ir120, with its lowest 60 atoms held, in a cell of 1.82 nm² by 25 Å, with a dipole correction. Its k-mesh is 2×2 shifted for structures and 2×2 shifted for energies, which are extrapolated from a Gaussian smearing of 0.2 eV. Each energy had a search for lower electronic states. rev-vdW-DF2's also tested for a magnet, and the other methods have spin only where it found one. In a bond or a structure the slab's atoms are marked (s) and the layer's (l), and z is from the slab's highest atom under the layer alone. Atoms count as bonded within 1.22 times the sum of their covalent radii plus 0.1 Å, and hollows of different stacking aren't told apart. Wavenumbers are with the slab held still, so by the reduced mass the stretch of a bond to one of its atoms is too low, by up to about half where that atom is much the lighter. The layer is held still too, so the stretch of a heavy atom's bond to one of its light atoms can be several times too low. The layer's copies are spectators, and whatever the equation names is added to them. Every structure has that same count, which stay whole on the slab but are arranged anew, and its energy is taken against the layer alone, as its own search arranged it, which needn't be the lowest way. What is added can squeeze the spectators into the rest of a small cell, which can cost more than on a wide face at this coverage. Only a metal atom that is added, bare or in a complex, may bond to spectators, and not if one of its ligands is their like. Any other bond to one counts as another species, and so as another step. Whether such a layer would form, or last at a process's temperature, isn't tested here. Each reactant and product is at its lowest found, in a cell of its own with the whole layer. But IrCp(CO)2* was sought by landing the free molecule, so a lower form may lie behind a barrier. A path may pass through such a form, and the values still count from the given one.", "the_layer_alone_in_rev-vdW-DF2": {"copies_by_their_bonds": {"C to 1 Ir (×5)": 3}}, "search": "The learned potential PET-MAD began 32 scans, tried tops in 64 further arrangements of the spectators, and refined the lowest. DFT tried 3 of its lowest paths, and a lower one may exist. Moves between sites, of the spectators too, are taken to be faster than the step.", "known_errors": ["Against 15 barriers of small molecules on Ru, Rh, Ir and NiAl, derived from measurements (three are those of functionals that match molecular beams, one of them RPBE), the mean absolute error was 0.41 eV (46% of the mean size) in rev-vdW-DF2, 0.50 (55%) in r²SCAN+rVV10, 0.35 (39%) in optB88-vdW and 0.16 (18%) in RPBE. On average rev-vdW-DF2 put the 7 from the gas 0.56 eV (77%) too low, the 5 splittings on the surface 0.29 eV (31%) too low and the 3 recombinations 0.28 eV (22%) too high. In rev-vdW-DF2, 29 differences between them of over 0.2 eV (0.87 on average) were 58% off, and 86% had the right sign. So rev-vdW-DF2 missed our pass mark (0.2 eV and 25%, with differences under 50% off and 85% right in sign). RPBE met it. Trends between faces are barely tested. No measured case had a halogen, a precursor or a large ligand, or was on Mo or a silicide.", "In all 26 whole reactions that were checked against tabulated enthalpies (of metal halides, carbonyls and RuO₄), all four methods put the way from the gaseous precursor to the film too far uphill, by a mean 1.6 to 1.9 eV a molecule (47% to 57% of the mean size). Their spread doesn't show this error, and how it's shared among the steps is unknown.", "That check is of clean faces. Among spectators only two values were checked, water's binding among O on Ru and CO's barrier to burning among O on Rh (with 0.44 of a layer, against the measured 0.5), and the mean absolute error was 0.18 eV (20% of the mean size) in rev-vdW-DF2, 0.33 (37%) in r²SCAN+rVV10, 0.18 (21%) in optB88-vdW and 0.27 (30%) in RPBE. These are too few for a pass.", "A lower arrangement may exist. A fragment that is no step's reactant has seldom had such a start.", "Of 161 random states and tops on covered faces, a search twice as long from another seed found one lower by over 0.1 eV for 29 (18%), by 1.12 eV at most, and only a higher one for 25. It found one for 1 of the 2 that had none.", "In 14 random cases with no spin in the narrower cells, VASP's r²SCAN+rVV10 gave the saddles' heights over their two ends within 0.008 eV of this program's on average (1.0% of their mean size), and 0.04 eV at worst."], "outcome": "On the lowest proposed path DFT found no saddle, and its products relaxed straight back to the reactants. The path may rise further, so the barrier is a lower bound for it. The top is no stationary point: DFT relaxed it with its reacting coordinates held where PET-MAD's path was highest, and with springs on any other bond within the adsorbate that was about to part.", "top_above_the_reactants_eV": {"covered": {"rev-vdW-DF2": 0.14, "r²SCAN+rVV10": 0.11, "optB88-vdW": 0.2, "RPBE": 0.13, "range": "0.09 eV, 62% of their mean size (0.09 eV without RPBE)"}}, "top_above_the_free_molecule_eV": {"covered": {"rev-vdW-DF2": -4.46, "r²SCAN+rVV10": -5.05, "optB88-vdW": -4.4, "RPBE": -1.99, "range": "3.06 eV, 77% of their mean size (0.65 eV without RPBE)", "signs": "agree"}, "clean": {"rev-vdW-DF2": -4.96, "r²SCAN+rVV10": -5.56, "optB88-vdW": -4.76, "RPBE": -2.82}}, "entrance": "PET-MAD pressed the molecule through the layer onto the slab and lifted it off in several ways, and DFT relaxed only the highest point of the lowest one or two, with the height of its centre held and springs that keep its bonds from stretching far, which can raise it. A point whose layer then moved by over 0.8 Å is passed over, so the easiest way in may be lower. It lay 5.1 Å from the slab, and at -0.25 eV against the free molecule in rev-vdW-DF2. So no clear barrier over the gas was seen, but the potential may hide one further in.", "rates": {"about": "By transition-state theory, at kT/h over the highest in free energy of the top and the two sides, with no tunnelling, diffusion or count of equivalent paths. Where two fragments meet, a constant is per site, and is to be multiplied by both coverages. The adsorbate's atoms vibrate harmonically on a rigid slab, with imaginary modes and those under 50 cm⁻¹ raised to that, which understates the entropy of what is loosely bound. They leave out the layer's own vibrations and the entropy of its arrangements. The products apart have no energy here, so no rise to them is counted.", "°C": [200, 300, 400], "forward": {"rev-vdW-DF2_zero_point_change_to_the_top_eV": -0.02, "rev-vdW-DF2_prefactor_over_the_top_at_300_°C_per_s": "4.3e+12", "log10_rate_constant_per_s": {"rev-vdW-DF2": [11.3, 11.6, 11.8], "r²SCAN+rVV10": [11.6, 11.9, 12.0], "optB88-vdW": [10.7, 11.1, 11.3], "RPBE": [11.5, 11.7, 11.9], "range": [0.9, 0.8, 0.7], "range_without_RPBE": [0.9, 0.8, 0.7]}}, "from_the_gas": {"about": "Of an ideal gas that is trapped at every collision, and then either leaves or takes this step, on 15 sites a nm². It assumes a free way to where the path begins, which may be a ready hole in the layer, so the real chance may be orders of magnitude lower.", "collisions_per_site_and_s_at_10_Pa": [4600.0, 4100.0, 3800.0], "log10_chance_per_collision_if_the_way_in_is_free": {"rev-vdW-DF2": [0.0, 0.0, 0.0], "r²SCAN+rVV10": [0.0, 0.0, 0.0], "optB88-vdW": [0.0, 0.0, 0.0], "RPBE": [0.0, 0.0, 0.0], "range": [0.0, 0.0, 0.0], "range_without_RPBE": [0.0, 0.0, 0.0]}}}, "in_rev-vdW-DF2": {"apart": {"IrCp(CO)2*": "Ir to 5 Ir; C to 1 Ir (×3)"}, "along_the_path": {"before": {"eV_against_the_top_on_the_structures_mesh": -0.06, "parting_Ir1–C10_Å": 2.64, "bonded": "Ir to 5 Ir; C to 1 Ir (×6)"}, "top": {"eV_against_the_top_on_the_structures_mesh": 0.0, "parting_Ir1–C10_Å": 2.55, "bonded": "Ir to 5 Ir; C to 1 Ir (×4)"}}, "at_the_top": {"bonds_to_the_slab_Å": {"Ir1–Ir(s)": [2.69, 2.71, 2.78, 2.78, 2.79], "C4–Ir(s)": [2.25], "C6–Ir(s)": [2.16], "C8–Ir(s)": [2.18], "C12–Ir(s)": [1.99]}, "own_bonds_Å": {"C2–C4": 1.44, "C4–C6": 1.45, "C6–C8": 1.49, "C2–C10": 1.4, "C8–C10": 1.48, "Ir1–C12": 2.07, "C12–O13": 1.19, "Ir1–C14": 1.86, "C14–O15": 1.17}, "bader_charge_e": -0.44, "bader_charges_e": {"Ir1": 0.28, "C2": -0.01, "C4": -0.09, "C6": -0.1, "C8": -0.1, "C10": -0.1, "C12": 0.77, "O13": -1.11, "C14": 0.88, "O15": -1.14}, "work_function_eV": {"the_layer_alone": 4.24, "with_it": 4.36}, "wavenumbers_cm-1": "22 61 75 87 93 98 111 121 140 171 226 293 334 367 394 420 438 503 513 553 591 614 709 760 783 798 828 883 924 947 1014 1036 1052 1220 1248 1304 1332 1402 1739 1905 3043 3064 3073 3118 3155", "to_the_nearest_spectators_Å": ["H5–H(l) 1.93", "O15–H(l) 2.48", "C14–H(l) 2.72"], "structure_Å": "Ir1 0.00 0.00 0.79; C2 -0.89 2.91 2.26; H3 0.11 3.32 2.39; C4 -2.06 3.70 2.01; H5 -2.09 4.76 2.23; C6 -3.21 2.81 1.96; H7 -4.21 3.06 2.32; C8 -2.68 1.42 2.04; H9 -3.28 0.64 2.52; C10 -1.25 1.56 2.38; H11 -0.71 0.85 3.01; C12 -1.15 -1.45 1.73; O13 -1.26 -1.83 2.85; C14 1.45 -0.36 1.89; O15 2.27 -0.58 2.70; Ir(s) -0.23 1.39 -1.52; Ir(s) 0.34 -1.31 -1.53; Ir(s) 2.22 0.48 -0.81; Ir(s) -2.48 0.91 -0.07; Ir(s) -1.98 -1.77 -0.06; Ir(s) -2.96 3.56 -0.06; H(l) -2.60 6.60 2.55; H(l) 3.54 -2.63 2.12; H(l) 2.31 2.19 2.29"}}, "notes": ["On the clean face, the Ir–C distance is already 2.80 Å in the minimum before the saddle, which is past what counts as a bond. ", "Where a top lies below the reactants or the products, the barrier is only the rise to the higher of those."], "doubts": ["Some of these results are doubtful; see the notes after them."], "notes_on_the_results": {"doubts": ["IrCp(CO)2* on the clean face has a ring that lies on the slab, and holds its Ir by only one carbon, so it's well on the way to splitting.", "IrCp(CO)2* on the clean face has a pose 0.35 eV lower in rev-vdW-DF2 that counts as broken, though its Ir–C distance is only 2.79 Å, so its energy depends on where a bond is taken to end.", "In rev-vdW-DF2 3 of 5 starts of IrCp(CO)2* on the clean face didn't stay as they were. The lowest of those became Ir(CO)2* + (Cp)*, 0.52 eV below the given state, which may be short-lived.", "On PET-MAD 21 of 112 starts of IrCp(CO)2* on the clean face broke up, so it may split as it lands. Its state is only the lowest that stayed whole."]}, "run_times": ["a search for a fragment's layers with the learned potential PET-MAD (220 atoms): 7,544 s on 16 vCPUs (AMD EPYC).", "anneals by molecular dynamics, and relaxations with a learned potential, and not DFT (150 atoms): 92 s on one shared H100.", "relaxations with a learned potential, and not DFT (150 atoms): 2 s on one shared H100.", "rev-vdW-DF2 relaxation of a slab in our DFT code, 4 runs (150 atoms): 554 to 1,380 s each on 16 vCPUs (AMD EPYC).", "rev-vdW-DF2 single point on a slab in our DFT code, with a search for lower electronic states, 4 runs (150 to 165 atoms): 77 to 1,508 s each on 16 vCPUs (AMD EPYC, Intel Xeon).", "a search for a fragment's poses with the learned potential PET-MAD (135 atoms): 1,987 s on 16 vCPUs (AMD EPYC).", "a search for a step's saddles with the learned potential PET-MAD, 2 runs (135 to 165 atoms): 1,328 to 2,634 s each on 16 vCPUs (AMD EPYC, Intel Xeon).", "a search for a fragment's poses among spectators with the learned potential PET-MAD (165 atoms): 1,895 s on 16 vCPUs (Intel Xeon).", "rev-vdW-DF2 search for a saddle and its ends in our DFT code, with the learned potential PET-MAD choosing the steps (165 atoms): 8,676 s on 16 vCPUs (Intel Xeon).", "r²SCAN+rVV10 single point on a slab in our DFT code, with a search for lower electronic states, 2 runs (150 to 165 atoms): 258 to 275 s each on 16 vCPUs (AMD EPYC).", "optB88-vdW single point on a slab in our DFT code, with a search for lower electronic states, 2 runs (150 to 165 atoms): 130 to 316 s each on 16 vCPUs (AMD EPYC, Intel Xeon).", "RPBE single point on a slab in our DFT code, with a search for lower electronic states, 2 runs (150 to 165 atoms): 76 to 83 s each on 16 vCPUs (AMD EPYC).", "rev-vdW-DF2 force constants of an adsorbate by finite differences in our DFT code, 3 runs (165 atoms): 1,494 to 3,912 s each on 16 vCPUs (AMD EPYC, Intel Xeon)."]}